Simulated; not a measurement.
{"formula": "RhSn4", "space_group": "P3_121", "property": "Bader charges", "method": {"name": "r²SCAN, with Bader's analysis of the density", "program": "our DFT code", "known_error": "In our tests on over 100 crystals, our DFT code's and VASP's mean charges of an element differed by 0.01 e in the median, and by about 0.3 e at most, in perchlorates, where our DFT code's match a calculation with all the electrons."}, "notes": ["Sites are numbered by element in the order of the structure's list, and are given only where an element's atoms differ by 0.05 e or more.", "A Bader charge is not an oxidation state: in a salt it's usually smaller, and in an alloy it also counts how the atoms share the space.", "Our own script averages the atoms' charges, and gives any maximum of the density on a bond between two like atoms of a non-metal or metalloid to those atoms.", "Electrons between the atoms, as in an electride, count as an atom's unless the density has a maximum there.", "The values leave out spin–orbit coupling.", "The remaining notes are on the crystal's structure and ground state.", "r²SCAN puts grey tin, the reference for Sn, about 0.1 eV per atom too far below white tin, the metal (against the real difference in Mehl et al., arXiv:2010.07168). So a metal's formation energy can be about 0.1 eV too high for each Sn atom, as our fit to measured intermetallics also finds, with a wide scatter. That changes its energy above the hull only where elemental Sn is a competing phase."], "structure": {"cell": {"a": 6.833, "c": 8.653}, "sites": [["Rh", "3a", 0.3113, 0, "1/3"], ["Sn", "3b", 0.0828, 0, "5/6"], ["Sn", "3b", 0.627, 0, "5/6"], ["Sn", "6c", 0.2371, 0.497, 0.9322]], "relaxed_in": "r²SCAN", "starting_structure": "a calculated one from the Materials Cloud three-dimensional crystals database, as copied in the data set Massive Atomic Diversity"}, "values": {"mean_charges_e": {"Rh": -0.89, "Sn": 0.22}, "charges_of_unlike_sites_e": {"Sn1": 0.13, "Sn2": 0.2, "Sn3": 0.28}, "mean_basin_volumes_Å3": {"Rh": 20.5, "Sn": 24.0}}, "ground_state": {"method": "r²SCAN", "program": "our DFT code", "energy_above_hull_meV_per_atom": 25, "magnetic_order": "none"}, "run_times": {"this_property": ["Our DFT code, r²SCAN single point with Bader charges (15 atoms, 288 k-points): 19 s on 16 vCPUs (AMD EPYC)."]}}